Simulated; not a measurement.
{"formula": "Li2MnSiS4", "space_group": "Pna2_1", "property": "band gap", "method": {"name": "HSE06, without phonons or spin–orbit coupling", "program": "dft", "known_error": "In our tests on eight chalcogenides of divalent manganese, HSE06 missed the measured gap by 0.3 eV on average, and was about 1 eV too narrow in the one oxide."}, "notes": ["Whether the gap is direct is judged in the zone of the magnetic cell, which is twice as large as the crystal's primitive cell and folds its bands.", "Excitations within a partly filled d shell can absorb light far below this gap.", "The remaining notes are on the crystal's structure and ground state.", "r²SCAN can choose the wrong magnetic order, or give one to a crystal that really has none."], "values": {"band_gap_eV": 3.84, "gap_type": "direct", "least_direct_gap_eV": 3.84}, "structure": {"cell": {"a": 13.192, "b": 7.808, "c": 6.246}, "sites": [["Li", "4a", 0.0764, 0.2435, 0], ["Li", "4a", 0.1611, 0.999, 0.4941], ["Mn", "4a", 0.1617, 0.49, 0.4926], ["Si", "4a", 0.089, 0.7433, 0.9934], ["S", "4a", 0.0634, 0.2456, 0.6064], ["S", "4a", 0.093, 0.7441, 0.652], ["S", "4a", 0.1625, 0.5171, 0.1055], ["S", "4a", 0.1628, 0.9693, 0.1064]], "relaxed_in": "r²SCAN", "starting_structure": "a guess, made by putting other elements into another crystal's structure, and relaxing or resizing it with learned potentials"}, "ground_state": {"method": "r²SCAN", "program": "dft", "energy_above_hull_meV_per_atom": 0, "band_gap_eV": 2.68, "magnetic_order": "antiferromagnetic"}, "run_times": {"this_property": ["HSE06 single point with band energies (64 atoms, 4 k-points, bands at 3 k-points, spin-polarised): 2.3 min on 32 vCPUs (Intel Xeon)."]}}